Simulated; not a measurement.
{"reaction": "MgCpEt → MgCp + Et", "what": "Loss of Et from (cyclopentadienyl)(ethyl)magnesium as a radical, in the gas", "ligands": {"Cp": "cyclopentadienyl", "Et": "ethyl"}, "about": "Each species is calculated as one uncharged molecule in vacuum, in its lowest form found, whatever its form in a real solid, liquid or vapour. Molecules are chosen to fill series, and some have never been made.", "series": ["Loss of X from MgCpX as a radical, in the gas", "Loss of Et from MgEtZ as a radical, in the gas"], "method": {"program": "The DFT code, in Gaussian basis sets, with all electrons and scalar relativity (X2C).", "structures": "Shapes, conformers and spins were searched with the learned potential OrbMol-v2. The lowest few of each spin were then relaxed in PBE0-D3(BJ), which also gave the harmonic vibrations. That used x2c-TZVPPall on C and H, and the energies' basis on other atoms.", "energies": "Single points on those structures, each with a search for lower electronic states, in x2c-TZVPPall (quadruple zeta from K on) with added diffuse functions, and with no counterpoise correction. Open shells are unrestricted, and so is a singlet where that lowers it. Each species has the spin that is lowest in ωB97M-V, which is the main method. ωB97M(2) is a double hybrid.", "CCSD(T)": "On restricted Hartree–Fock orbitals, in x2c-TZVPPall, plus MP2's change on going to x2c-QZVPPall with added diffuse functions. Hf to Hg instead have cc-pwCVTZ-PP and cc-pwCVQZ-PP, with core potentials. The valence is correlated, with any shells just under it, and the rest is frozen. It isn't extrapolated to a complete basis.", "thermal_terms": "An ideal gas at 1 bar, of rigid rotors with PBE0-D3(BJ)'s unscaled harmonic vibrations. The entropy of modes under about 100 cm⁻¹ is damped by Grimme's formula. Only one conformer counts, so entropies and free energies of floppy molecules are rough. All the methods share these terms, and the spin–orbit shift.", "charges_and_bond_orders": "Intrinsic charges and spin populations come from the DFT code's own form of intrinsic atomic orbitals, and bond orders are Wiberg–Mayer indices in similar orbitals.", "spin_orbit_coupling": "Only degenerate radicals' first-order lowering is counted, from their PBE0 orbitals, or for a free atom from the DFT code's built-in PBE atom."}, "check_against_measurements": "This reaction counts as unchecked, as the check had too few cases like it. On 36 measured main-group bond enthalpies (nearly all to H, halogens or alkyls, and none of them to Ga or In), ωB97M-V is off by a mean of 10 kJ/mol (3.1%), and passes the marks that were set beforehand.", "check_of_the_search": "Of 139 random reactions that were searched again, with 2.5 times the effort and other random starts, 0 of 263 species and 2 of 32 saddles came out over 4 kJ/mol lower. The largest fall in a barrier was 41 kJ/mol (13%). The reaction enthalpies moved by a mean of 0.1 kJ/mol (0.04%). That leaves out 1 whose repeat hadn't ended.", "products_less_reactants": {"enthalpy_at_298_K_kJ_per_mol": {"ωB97M-V": 250.7, "PBE0-D3(BJ)": 224.6, "r²SCAN-D4": 210.8, "ωB97M(2)": 235.7, "CCSD(T)": 241.4}, "agreement": "The 5 values agree on its sign. They span 40 kJ/mol, or 16% of ωB97M-V's.", "its_parts_kJ_per_mol": {"ωB97M-V electronic energy": 260.6, "spin–orbit shift": 0.0, "PBE0-D3(BJ) zero-point energy": -11.8, "heating to 298 K": 1.8}, "PBE0-D3(BJ)_entropy_at_298_K_J_per_mol_K": 158, "ωB97M-V_Gibbs_energy_at_1_bar_kJ_per_mol": {"298 K": 204, "500 K": 170, "700 K": 136}, "D3(BJ)_dispersion's_part_of_PBE0's_value_kJ_per_mol": 7.3}, "the_broken_bond_in_PBE0-D3(BJ)": {"ligand": "Et", "distances_Å": {"Mg–C": 2.092}, "bond_order": 0.6, "relaxed_force_constant_N_per_m": 154, "ligand's_intrinsic_charge_e": -0.62, "ligand's_Bader_charge_e": -0.75, "electronic_energy_to_part_the_unrelaxed_fragments_kJ_per_mol": 275, "their_relaxation_afterwards_kJ_per_mol": {"the rest": 0, "the ligand": -40}}, "ceilings_on_the_rate": {"method": "A rough ceiling, as no path was searched: the equilibrium constant, times the rate at which the two products would rejoin if every collision of hard spheres 5 Å across did so, and at most kT/h. A barrier to rejoining, a change of spin or the need to line up makes the real rate lower, perhaps by powers of ten. It's the forward rate alone, in the high-pressure limit, so a small molecule at a reactor's pressure can be far slower, and a surface far faster. The rates aren't checked against measurements, and an error of 10 kJ/mol changes one 8-fold at 300 °C. The methods share their entropies, whose error can be tenfold too, and isn't in the spread.", "200 °C": {"log10_of_the_rate_per_s": {"ωB97M-V": -9.3, "PBE0-D3(BJ)": -6.4, "r²SCAN-D4": -4.9, "ωB97M(2)": -7.7, "CCSD(T)": -8.3}, "spread_across_methods_in_powers_of_ten": 4.4, "in_ωB97M-V": {"set_by": "the products' parting", "ΔH_kJ_per_mol": 250, "log10_of_the_prefactor_of_exp(−ΔH/RT)_per_s": 18.2}}, "300 °C": {"log10_of_the_rate_per_s": {"ωB97M-V": -4.5, "PBE0-D3(BJ)": -2.1, "r²SCAN-D4": -0.8, "ωB97M(2)": -3.1, "CCSD(T)": -3.6}, "spread_across_methods_in_powers_of_ten": 3.6, "in_ωB97M-V": {"set_by": "the products' parting", "ΔH_kJ_per_mol": 249, "log10_of_the_prefactor_of_exp(−ΔH/RT)_per_s": 18.2}}, "400 °C": {"log10_of_the_rate_per_s": {"ωB97M-V": -1.1, "PBE0-D3(BJ)": 1.0, "r²SCAN-D4": 2.0, "ωB97M(2)": 0.1, "CCSD(T)": -0.3}, "spread_across_methods_in_powers_of_ten": 3.1, "in_ωB97M-V": {"set_by": "the products' parting", "ΔH_kJ_per_mol": 248, "log10_of_the_prefactor_of_exp(−ΔH/RT)_per_s": 18.2}}}, "species": [{"species": "MgCpEt", "name": "(cyclopentadienyl)(ethyl)magnesium", "formula": "C7H10Mg", "spin": "singlet", "starts_relaxed": {"by the learned potential": 32, "by DFT, until clearly higher": 1}, "in_PBE0-D3(BJ)": {"bonds_to_the_centre": [{"ligand": "Cp", "count": 1, "binds": "by 5 of its 5 possible donor atoms", "distances_Å": {"Mg–C": [2.325, 2.326, 2.326, 2.326, 2.326]}, "sum_of_those_bonds'_orders": 0.27, "ligand's_intrinsic_charge_e": -0.92}, {"ligand": "Et", "count": 1, "distances_Å": {"Mg–C": 2.092}, "bond_order": 0.6, "relaxed_force_constant_N_per_m": 154, "ligand's_intrinsic_charge_e": -0.62}], "angles_degrees": {"C–Mg–Cp": [178]}, "centre's_charge_e": {"intrinsic": 1.53, "Bader": 1.6}, "dipole_moment_D": 0.72, "highest_filled_level_eV": -6.31, "orbital_gap_eV": 5.88, "zero_point_energy_kJ_per_mol": 387.0, "entropy_at_298_K_J_per_mol_K": 392, "strongest_harmonic_infrared_bands_[cm⁻¹,km/mol]": [[571, 59], [802, 270], [1033, 52], [3007, 77], [3089, 51]], "atoms_Å": "Mg 0.000 0.000 0.000; C -1.374 -0.985 -1.597; C -0.126 -1.651 -1.633; C 0.856 -0.718 -2.040; C 0.216 0.524 -2.256; C -1.163 0.360 -1.982; H -2.324 -1.431 -1.343; H 0.043 -2.694 -1.408; H 1.907 -0.924 -2.180; H 0.692 1.434 -2.593; H -1.924 1.121 -2.075; C 1.594 -0.224 2.620; C 0.387 0.481 1.999; H 1.485 -1.312 2.605; H 2.521 0.003 2.086; H 1.759 0.059 3.667; H 0.516 1.567 2.071; H -0.512 0.261 2.587"}}, {"species": "MgCp", "name": "(cyclopentadienyl)magnesium", "formula": "C5H5Mg", "spin": "doublet", "⟨S²⟩_in_ωB97M-V": 0.75, "starts_relaxed": {"by the learned potential": 24, "by DFT, until clearly higher": 1}, "in_PBE0-D3(BJ)": {"bonds_to_the_centre": [{"ligand": "Cp", "count": 1, "binds": "by 5 of its 5 possible donor atoms", "distances_Å": {"Mg–C": [2.349, 2.349, 2.351, 2.352, 2.353]}, "sum_of_those_bonds'_orders": 0.27, "ligand's_intrinsic_charge_e": -0.94}], "centre's_charge_e": {"intrinsic": 0.94, "Bader": 0.89}, "centre's_intrinsic_spin_population": 0.94, "dipole_moment_D": 0.46, "highest_filled_level_eV": -4.89, "orbital_gap_eV": 2.96, "zero_point_energy_kJ_per_mol": 219.4, "entropy_at_298_K_J_per_mol_K": 295, "strongest_harmonic_infrared_bands_[cm⁻¹,km/mol]": [[383, 48], [802, 247], [1033, 30], [1156, 8], [1470, 5]], "atoms_Å": "Mg 0.000 0.000 0.000; C -0.815 2.184 -0.316; C 0.221 2.251 0.643; C 1.426 1.867 0.013; C 1.135 1.562 -1.337; C -0.250 1.758 -1.540; H -1.852 2.436 -0.150; H 0.114 2.563 1.672; H 2.402 1.834 0.474; H 1.850 1.255 -2.087; H -0.779 1.628 -2.472"}}, {"species": "Et", "name": "ethyl radical", "formula": "C2H5", "smiles": "[CH2]C", "spin": "doublet", "⟨S²⟩_in_ωB97M-V": 0.753}], "run_times": ["search over shapes, conformers and spins, with the learned potential OrbMol-v2, 3 runs (7 to 18 atoms): 14 to 120 s each on 4 vCPUs (AMD EPYC, Intel Xeon).", "PBE0-D3(BJ) relaxations and vibrations, in the DFT code (18 atoms): 81 s on 8 vCPUs (Intel Xeon).", "single points in four functionals, with PBE0's charges and bond orders, in the DFT code (18 atoms): 111 s on 8 vCPUs (AMD EPYC).", "PBE0-D3(BJ) relaxations and vibrations, in the DFT code, 2 runs (7 to 11 atoms): 20 to 46 s each on 4 vCPUs (AMD EPYC).", "single points in four functionals, with PBE0's charges and bond orders, in the DFT code, 2 runs (7 to 11 atoms): 19 to 67 s each on 4 vCPUs (AMD EPYC).", "CCSD(T) in a triple-zeta basis, and MP2 in a quadruple-zeta one, in the DFT code, 2 runs (11 to 18 atoms): 84 to 328 s each on 16 vCPUs (AMD EPYC).", "CCSD(T) in a triple-zeta basis, and MP2 in a quadruple-zeta one, in the DFT code (7 atoms): 9 s on 4 vCPUs (AMD EPYC).", "PBE0-D3(BJ) single points of the two unrelaxed fragments, in the DFT code (11 atoms): 9 s on 4 vCPUs (AMD EPYC)."]}